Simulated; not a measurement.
{"formula": "Y4PtBi", "space_group": "P2_1/m", "property": "electric field gradients and quadrupole couplings", "method": {"name": "r²SCAN", "program": "our DFT code", "known_error": "In our tests on 74 crystals, none a known magnet or with a U, 83 quadrupole couplings lay typically 10% from the measured ones, but small ones can be far off, and in four salts with nearly degenerate d orbitals Fe's Mössbauer splittings were mostly 1.6 to 3 times too large."}, "notes": ["The gradients are for atoms at rest. Vzz is the tensor's principal value of largest size. A coupling is the size of eQVzz/h, for the isotope's tabulated quadrupole moment Q (Stone, IAEA, INDC(NDS)-0833, 2021, and for Bi arXiv:2503.19488). A site's number counts its element's sites in the structure's order. The gradients are calculated with harder PAW data than usual, which can change the gradients at elements other than Bi by about a tenth.", "Spin–orbit coupling is left out, which can move the gradients at and beside Pt and Bi. In our tests it moved some heavy elements' by next to nothing, and Bi's in Bi₂Se₃ by over half.", "The gradient at Pt is what is left of large parts that cancel. In our repeats of gradients over 0.3 × 10²¹ V/m² that passed our other checks, our DFT code's and VASP's sizes differed by over a quarter at 3 of 36 sites of Pd and 12 of 55 of Pt.", "The gradients are those of the magnetic state, whose order, uneven filling of the orbitals or slight distortion can give a site a gradient or an asymmetry that the structure's symmetry forbids. Where it makes a site's atoms differ, the largest is given. An NQR line leaves out the hyperfine field of that order, which would split it."], "caution": "Some of these results are doubtful; see the notes after them.", "structure": {"cell": {"a": 6.253, "b": 6.648, "c": 8.723, "beta": 109.69}, "sites": [["Y", "2e", 0.0629, 0.25, 0.4], ["Y", "2e", 0.1018, 0.25, 0.8884], ["Y", "4f", 0.4948, 0.0007, 0.296], ["Pt", "2e", 0.7674, 0.25, 0.5713], ["Bi", "2e", 0.7, 0.25, 0.0445]], "relaxed_in": "r²SCAN", "starting_structure": "a calculated one from the Alexandria database"}, "values": {"sites": {"Y1": {"Vzz_1e21_V_per_m2": 3.69, "asymmetry": 0.58}, "Y2": {"Vzz_1e21_V_per_m2": -7.7, "asymmetry": 0.68}, "Y3": {"Vzz_1e21_V_per_m2": 5.86, "asymmetry": 0.42}, "Bi": {"Vzz_1e21_V_per_m2": -21.9, "asymmetry": 0.06, "Vzz_axis": "at 33° to its shortest bond (to Y)", "isotope": "209Bi", "quadrupole_coupling_size_MHz": 223, "highest_NQR_line_MHz": 37.2}}}, "ground_state": {"method": "r²SCAN", "program": "our DFT code", "energy_above_hull_meV_per_atom": 66, "magnetic_order": "ferromagnetic", "kind_of_order_is_decided_in_this_method": false}, "notes_on_the_results": {"notes": ["By Löwdin's projections, Bi's p orbital along the axis of Vzz holds 1.33 electrons, and the two across it 1.30 each on average. These counts move charge from anions to cations, so they compare only between sites with like neighbours, and to about 0.03 electron. In our tests an imbalance of under 0.2 electron followed the gradient poorly.", "At Y1, Y2, Y3 and Pt, a coarser mesh of k-points may change the gradient by up to a quarter, or by 0.04 × 10²¹ V/m² where it is small.", "Where the asymmetry is near 1, Vzz's sign and axis say little.", "The remaining notes are on the crystal's structure and ground state.", "The magnetic order is undecided, since a rougher run with opposed spins, which are slight within the atomic spheres, ended near or below parallel spins and wasn't followed up. DFT often gives a metal weak moments that the real one lacks, so this one's may not be real.", "The moments vanish in a run with spin–orbit coupling, so the magnetic order that is given may exist only without it."]}, "run_times": {"this_property": ["Our DFT code, r²SCAN single point with electric field gradients, 2 runs (12 atoms, spin-polarised, 800 eV cutoff): 3.5 min (270 k-points) and 7.5 min (540 k-points) on 16 vCPUs (AMD EPYC).", "Our DFT code, r²SCAN single point (12 atoms, 270 k-points, spin-polarised): 81 s on 16 vCPUs (AMD EPYC).", "Together these used 3.3 vCPU-hours."]}}